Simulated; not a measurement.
{"formula": "Ni5Zn2Ge", "space_group": "I4/mmm", "property": "electric field gradients and quadrupole couplings", "method": {"name": "r²SCAN", "program": "our DFT code", "known_error": "In our tests on 74 crystals, 83 quadrupole couplings of various elements lay typically 10% from the measured ones, and within 25% four times in five, though small ones can be far off."}, "notes": ["The gradients are for atoms at rest. Vzz is the tensor's principal value of largest size. A coupling is the size of eQVzz/h, for the isotope's tabulated quadrupole moment Q (Stone, IAEA, INDC(NDS)-0833, 2021). A site's number counts its element's sites in the structure's order."], "caution": "Some of these results are doubtful; see the notes after them.", "structure": {"cell": {"a": 3.687, "c": 13.321}, "sites": [["Ni", "2a", 0, 0, 0], ["Ni", "8g", 0, 0.5, 0.1223], ["Zn", "4e", 0, 0, 0.2473], ["Ge", "2b", 0, 0, 0.5]], "relaxed_in": "r²SCAN", "starting_structure": "a calculated one from the Alexandria database"}, "values": {"sites": {"Ni1": {"Vzz_1e21_V_per_m2": -4.54, "asymmetry": 0.0, "isotope": "61Ni", "quadrupole_coupling_size_MHz": 17.8, "highest_NQR_line_MHz": 8.89}, "Ni2": {"Vzz_1e21_V_per_m2": -4.08, "asymmetry": 0.33, "isotope": "61Ni", "quadrupole_coupling_size_MHz": 16.0, "highest_NQR_line_MHz": 8.13}, "Zn": {"Vzz_1e21_V_per_m2": -1.49, "asymmetry": 0.0, "Vzz_axis": "along c", "isotope": "67Zn", "quadrupole_coupling_size_MHz": 4.4, "highest_NQR_line_MHz": 1.32}, "Ge": {"Vzz_1e21_V_per_m2": -0.31, "asymmetry": 0.0, "isotope": "73Ge", "quadrupole_coupling_size_MHz": 1.45, "highest_NQR_line_MHz": 0.241}}}, "ground_state": {"method": "r²SCAN", "program": "our DFT code", "energy_above_hull_meV_per_atom": 35, "magnetic_order": "none"}, "notes_on_the_results": {"notes": ["The gradient at Ni1 and Ni2 is less sure than the known error says. In our repeats of gradients over 0.3 × 10²¹ V/m² that passed our other checks, our DFT code's and VASP's sizes differed by over a quarter at 17 of 48 sites of Ni and 12 of 44 of Ir, against 4% of all others.", "At Ni1, Ni2 and Ge, a coarser mesh of k-points may change the gradient by up to a quarter, or by 0.04 × 10²¹ V/m² where it is small."]}, "run_times": {"this_property": ["Our DFT code, r²SCAN single point with electric field gradients (8 atoms, 4,608 k-points): 15 s on 16 vCPUs (AMD EPYC).", "Our DFT code, r²SCAN single point with electric field gradients (8 atoms, 2,304 k-points): 37 s on 4 vCPUs (AMD EPYC).", "Together these used 6.5 vCPU-minutes."]}}